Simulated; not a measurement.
{"material": "amorphous SiO₂/largely crystalline HfO₂ with an oxide layer of 50% Ge and 50% Lu", "family": "dipole layers between amorphous silica and largely crystalline hafnia", "design": {"dopant": "Ge", "codopant": "Lu", "share": 50}, "added_cations_1e14_per_cm2": {"Ge": 3.63, "Lu": 3.63}, "method": "Learned potentials made this structure. NEP89 quenched the two films, and PET-MAD relaxed them, and then, with every mass set to 25 u, melted the middle of the stack at 5000 K, held it at 3200 K for 4.5 ps, cooled it to 1400 K in 9 ps and then to 100 K, and relaxed it. r²SCAN at 500 eV (PAW, Γ point, dipole correction) then relaxed it for up to 12 steps, towards 0.12 eV/Å. Atoms tagged 0 stayed where the potentials put them, and those tagged 2 moved as one body. The undoped stacks' and crystalline oxides' values were calculated beforehand in the DFT code, with the same PAW files. A threshold shift is the vacuum step of a blank, which is the same stack with a layer of HfO₂, less this stack's.", "check_against_measurements": "This method missed its check: for six elements, differences between mean shifts were 0.32 V off, where 0.25 was allowed and predicting no change gives 0.44. That supports a large change's direction, and not its size. The other quantities are unchecked. No measured shift was compared for Ge. No measured shift was compared for Lu.", "limits": "There is no silicon channel, gate metal or fixed charge, and the layer was put at the interface by hand. The potentials have no explicit long-range electrostatics. PET-MAD's energies favour large dipoles more than r²SCAN's do, so it probably exaggerates differences between layers. The slab's free faces can set its gap. The melt's height is fixed by an assumed volume for each oxide, which the added thickness mostly repeats.", "note": "This is one small glass. Its step scatters from glass to glass by 0.6 to 1.2 V, depending on the layer, so only the mean of many is a prediction. A state's shares are as the DFT code divides it among the atoms, and another division would give other shares.", "zero_of_the_shifts": "The blank only adds HfO₂ to HfO₂, which should shift nothing, yet its vacuum step lies 0.26 ± 0.05 V from that of the stack with no layer, for an unknown cause. So the zero of these shifts is unsure by about that much, and those from the blank were mostly more negative than the measured ones. This layer's mean shift is negative from the blank and positive from the stack with no layer, so the calculation doesn't show which way it moves a threshold.", "threshold_shift_of_all_cells_V": {"mean": -0.124, "standard_error": 0.075, "cells": 124, "mean_from_the_stack_with_no_layer": 0.142}, "r2SCAN": {"vacuum_step_hafnia_less_silica_eV": -1.072, "slab_gap_eV": 3.699, "highest_filled_state_shares": {"O": 0.94, "Si": 0.0, "Hf": 0.04, "Lu": 0.01, "Ge": 0.0}, "lowest_empty_state_shares": {"O": 0.59, "Si": 0.03, "Hf": 0.03, "Lu": 0.03, "Ge": 0.32}, "threshold_shift_V": -0.073, "largest_force_left_eV_per_angstrom": 0.068, "dopants": {"Ge": {"effective_coordination_number": 3.93, "oxygen_bond_angstrom": 1.76, "share_of_its_oxygens_on_Si": 0.29, "share_of_its_oxygens_on_Hf": 0.43}, "Lu": {"effective_coordination_number": 4.98, "oxygen_bond_angstrom": 2.194, "share_of_its_oxygens_on_Si": 0.35, "share_of_its_oxygens_on_Hf": 0.47}}, "Si_O_Si_bridges": 43, "oxygens_on_one_Si": 10, "O_O_bonds": 0}, "structure_from_the_learned_potentials": {"cell_angstrom": [10.5, 10.5, 29.0], "elements": "O O O O O O O O O Si O O Si Si O Si Si Si O O O O O O O Si O O O O O Si O O O O O O O O O O Si Si Si O Si O O O Si O O O Si Si O O Si Si Si O Si O Si Si O O Si O Si Si O Hf O O Hf Hf Hf O O Hf Hf O O O O Hf O O O O Hf Hf Hf Hf Hf O O O O Hf Hf O O O Hf O Hf O O O Hf Hf O O Hf O O Hf O Hf O O O Hf Hf O O O O O O Hf O O O O O O O O O O O Lu O O Ge O Ge Lu Lu O O O Ge O O Ge O Lu O O O O", "tags": "0110111011010100010100100010011100100001110011011111110100010000010011112111221212211112112211111122211222221222112122222212122111112212221211111111111111111111111111", "positions_angstrom": [[2.528, 2.356, 7.756], [2.701, 8.024, 11.037], [9.468, 0.838, 10.326], [9.384, 2.866, 5.483], [2.879, 2.554, 12.181], [1.202, 4.48, 11.25], [0.284, 6.047, 16.449], [5.701, 1.542, 8.141], [4.965, 1.896, 10.757], [1.609, 7.978, 9.865], [9.777, 0.232, 5.753], [0.581, 6.874, 10.386], [1.121, 2.605, 8.53], [10.424, 2.856, 14.059], [4.651, 5.591, 5.213], [5.046, 5.304, 8.367], [5.757, 1.38, 6.528], [9.947, 9.897, 9.738], [10.267, 6.33, 7.568], [7.883, 2.079, 12.319], [6.161, 8.542, 7.871], [0.676, 4.146, 8.373], [4.272, 8.359, 13.068], [8.3, 8.687, 6.201], [2.06, 7.514, 8.354], [2.782, 2.344, 6.137], [3.452, 0.027, 11.87], [6.246, 7.569, 5.428], [6.214, 5.723, 7.336], [9.291, 8.835, 10.775], [1.013, 9.495, 9.764], [10.484, 5.541, 11.033], [2.756, 3.814, 5.449], [6.211, 10.37, 6.054], [7.375, 2.31, 9.873], [10.495, 1.789, 7.688], [9.468, 9.701, 8.207], [2.093, 6.323, 6.044], [4.251, 1.66, 5.915], [4.89, 9.02, 10.326], [1.32, 2.187, 10.069], [7.045, 7.75, 10.305], [6.706, 8.83, 6.374], [8.045, 3.649, 6.069], [3.854, 8.993, 11.593], [5.031, 1.39, 13.472], [3.29, 5.213, 6.032], [7.644, 8.45, 12.844], [0.218, 2.362, 12.508], [4.885, 6.625, 9.288], [4.122, 1.503, 12.102], [5.471, 4.013, 9.254], [7.203, 10.343, 11.105], [7.336, 6.185, 14.035], [1.117, 7.121, 7.083], [8.011, 1.258, 10.936], [1.428, 1.684, 5.488], [7.371, 4.934, 5.241], [9.78, 4.975, 8.335], [1.422, 2.892, 11.543], [6.162, 5.963, 5.73], [6.855, 2.518, 6.093], [9.676, 9.382, 6.636], [8.59, 4.231, 7.509], [10.389, 1.69, 6.057], [5.74, 8.008, 9.369], [3.717, 4.89, 7.562], [0.492, 8.458, 6.391], [7.773, 8.821, 11.291], [9.348, 5.062, 9.894], [5.804, 2.438, 9.485], [8.049, 7.681, 14.219], [3.532, 9.083, 23.787], [3.872, 4.411, 18.479], [0.177, 2.818, 19.656], [8.543, 3.175, 18.443], [1.783, 2.682, 23.357], [1.784, 7.931, 23.354], [10.414, 4.465, 18.372], [7.035, 6.642, 23.723], [5.678, 3.249, 18.854], [3.532, 5.267, 22.256], [5.284, 7.93, 23.355], [4.613, 0.656, 17.753], [2.66, 1.458, 15.501], [6.97, 0.776, 19.942], [8.858, 0.317, 17.928], [0.037, 0.017, 22.256], [9.65, 7.546, 14.276], [1.948, 5.373, 18.265], [0.031, 3.833, 23.78], [5.282, 9.397, 21.967], [1.682, 1.547, 19.689], [5.088, 1.496, 19.551], [5.555, 7.123, 19.749], [0.005, 9.396, 18.206], [7.078, 4.593, 18.207], [7.075, 5.528, 20.114], [0.034, 6.643, 23.723], [3.535, 1.393, 23.729], [1.784, 4.146, 21.965], [7.307, 9.535, 17.136], [3.732, 9.342, 18.236], [8.786, 9.401, 21.963], [1.786, 1.42, 21.775], [8.787, 6.672, 21.769], [8.783, 2.68, 23.35], [0.034, 9.084, 23.781], [8.851, 1.509, 19.532], [7.031, 3.831, 23.776], [5.28, 1.418, 21.769], [7.035, 1.391, 23.72], [8.795, 7.063, 19.689], [1.907, 6.902, 19.646], [5.283, 6.669, 21.771], [3.734, 8.035, 19.784], [5.282, 2.681, 23.35], [8.783, 4.15, 21.962], [8.789, 1.421, 21.767], [0.033, 5.266, 22.255], [1.786, 6.668, 21.771], [7.034, 0.015, 22.254], [0.013, 0.225, 20.058], [3.534, 3.834, 23.782], [0.098, 8.035, 19.765], [7.032, 5.266, 22.254], [3.534, 0.016, 22.26], [0.065, 5.538, 20.101], [3.76, 4.045, 16.597], [8.79, 5.699, 18.152], [3.555, 5.565, 20.204], [1.303, 0.676, 17.81], [1.786, 9.395, 21.963], [8.785, 7.933, 23.351], [7.181, 8.128, 20.147], [3.533, 6.642, 23.726], [0.034, 1.392, 23.726], [5.281, 4.148, 21.96], [1.937, 8.423, 18.144], [7.034, 9.082, 23.78], [6.697, 0.608, 15.842], [3.441, 0.157, 19.997], [8.747, 8.342, 17.995], [2.056, 7.137, 14.811], [3.933, 9.057, 15.856], [7.998, 4.421, 12.583], [5.669, 8.702, 18.073], [0.948, 3.292, 17.03], [1.198, 1.697, 16.315], [5.365, 5.845, 18.186], [6.017, 5.268, 14.88], [2.065, 4.94, 15.797], [7.062, 2.074, 14.305], [1.074, 3.911, 14.348], [6.725, 4.464, 16.229], [7.408, 8.398, 15.508], [0.36, 7.515, 15.538], [8.876, 3.405, 14.2], [3.276, 2.717, 19.485], [3.71, 7.795, 14.652], [10.402, 1.58, 15.123], [4.493, 0.616, 15.516], [9.587, 5.659, 12.327], [0.269, 9.087, 16.219], [6.108, 3.983, 13.68], [4.541, 6.246, 14.98]]}, "structure_after_r2SCAN": {"cell_angstrom": [10.5, 10.5, 29.0], "elements": "O O O O O O O O O Si O O Si Si O Si Si Si O O O O O O O Si O O O O O Si O O O O O O O O O O Si Si Si O Si O O O Si O O O Si Si O O Si Si Si O Si O Si Si O O Si O Si Si O Hf O O Hf Hf Hf O O Hf Hf O O O O Hf O O O O Hf Hf Hf Hf Hf O O O O Hf Hf O O O Hf O Hf O O O Hf Hf O O Hf O O Hf O Hf O O O Hf Hf O O O O O O Hf O O O O O O O O O O O Lu O O Ge O Ge Lu Lu O O O Ge O O Ge O Lu O O O O", "tags": "0110111011010100010100100010011100100001110011011111110100010000010011112111221212211112112211111122211222221222112122222212122111112212221211111111111111111111111111", "positions_angstrom": [[2.528, 2.356, 7.756], [2.718, 8.11, 11.009], [9.516, 0.899, 10.259], [9.384, 2.866, 5.483], [2.939, 2.646, 12.118], [1.33, 4.559, 11.122], [0.406, 6.008, 16.094], [5.701, 1.542, 8.141], [4.988, 1.921, 10.68], [1.624, 8.035, 9.844], [9.777, 0.232, 5.753], [0.577, 6.951, 10.365], [1.121, 2.605, 8.53], [10.437, 2.96, 13.861], [4.651, 5.591, 5.213], [5.046, 5.304, 8.367], [5.757, 1.38, 6.528], [9.978, 9.942, 9.717], [10.267, 6.33, 7.568], [7.946, 2.059, 12.268], [6.161, 8.542, 7.871], [0.676, 4.146, 8.373], [4.418, 8.43, 12.913], [8.3, 8.687, 6.201], [2.06, 7.514, 8.354], [2.782, 2.344, 6.137], [3.499, 0.104, 11.833], [6.246, 7.569, 5.428], [6.214, 5.723, 7.336], [9.316, 8.891, 10.754], [1.045, 9.554, 9.718], [10.574, 5.586, 11.009], [2.756, 3.814, 5.449], [6.211, 10.37, 6.054], [7.423, 2.408, 9.845], [10.495, 1.789, 7.688], [9.468, 9.701, 8.207], [2.093, 6.323, 6.044], [4.251, 1.66, 5.915], [4.895, 9.086, 10.215], [1.388, 2.19, 10.043], [7.054, 7.767, 10.28], [6.706, 8.83, 6.374], [8.045, 3.649, 6.069], [3.898, 9.084, 11.496], [5.146, 1.522, 13.337], [3.29, 5.213, 6.032], [7.6, 8.623, 12.763], [0.201, 2.462, 12.311], [4.891, 6.624, 9.294], [4.168, 1.587, 12.035], [5.503, 4.034, 9.238], [7.21, 10.398, 10.894], [7.327, 6.284, 13.822], [1.117, 7.121, 7.083], [8.055, 1.296, 10.867], [1.428, 1.684, 5.488], [7.371, 4.934, 5.241], [9.78, 4.975, 8.335], [1.493, 2.974, 11.469], [6.162, 5.963, 5.73], [6.855, 2.518, 6.093], [9.676, 9.382, 6.636], [8.59, 4.231, 7.509], [10.389, 1.69, 6.057], [5.745, 8.009, 9.349], [3.717, 4.89, 7.562], [0.492, 8.458, 6.391], [7.777, 8.897, 11.204], [9.376, 5.07, 9.91], [5.847, 2.468, 9.451], [8.037, 7.756, 14.064], [3.705, 9.099, 23.34], [4.058, 4.413, 18.04], [0.327, 2.865, 19.23], [8.729, 3.226, 17.964], [1.956, 2.698, 22.909], [1.956, 7.947, 22.907], [10.552, 4.517, 17.884], [7.208, 6.658, 23.276], [5.871, 3.277, 18.443], [3.705, 5.283, 21.809], [5.456, 7.946, 22.908], [4.702, 0.704, 17.377], [2.727, 1.338, 15.001], [7.149, 0.789, 19.429], [9.098, 0.4, 17.519], [0.209, 0.033, 21.808], [9.635, 7.614, 14.053], [2.182, 5.418, 17.787], [0.204, 3.849, 23.333], [5.455, 9.413, 21.52], [1.85, 1.631, 19.261], [5.255, 1.538, 19.135], [5.686, 7.142, 19.304], [0.177, 9.423, 17.846], [7.237, 4.616, 17.745], [7.231, 5.531, 19.657], [0.207, 6.659, 23.276], [3.707, 1.409, 23.282], [1.956, 4.162, 21.518], [7.422, 9.664, 16.924], [3.822, 9.384, 17.909], [8.958, 9.417, 21.516], [1.958, 1.436, 21.328], [8.959, 6.688, 21.321], [8.956, 2.696, 22.902], [0.207, 9.1, 23.333], [9.05, 1.579, 19.099], [7.203, 3.847, 23.329], [5.453, 1.434, 21.322], [7.207, 1.407, 23.272], [8.937, 7.086, 19.256], [2.066, 6.904, 19.212], [5.456, 6.685, 21.324], [3.854, 8.051, 19.421], [5.454, 2.697, 22.903], [8.955, 4.166, 21.514], [8.962, 1.437, 21.32], [0.205, 5.282, 21.807], [1.958, 6.684, 21.324], [7.206, 0.031, 21.807], [0.197, 0.275, 19.641], [3.706, 3.85, 23.335], [0.253, 8.047, 19.386], [7.205, 5.282, 21.807], [3.706, 0.032, 21.813], [0.238, 5.546, 19.616], [3.945, 3.953, 16.171], [8.902, 5.757, 17.678], [3.759, 5.584, 19.754], [1.541, 0.657, 17.428], [1.959, 9.411, 21.516], [8.957, 7.949, 22.904], [7.321, 8.125, 19.751], [3.706, 6.657, 23.279], [0.206, 1.408, 23.279], [5.454, 4.164, 21.513], [2.073, 8.4, 17.755], [7.206, 9.098, 23.332], [6.801, 0.689, 15.636], [3.597, 0.2, 19.613], [8.897, 8.432, 17.663], [2.094, 7.167, 14.439], [4.001, 9.01, 15.638], [8.067, 4.413, 12.214], [5.768, 8.78, 17.796], [1.22, 3.269, 16.71], [1.363, 1.685, 15.937], [5.544, 5.871, 17.694], [6.025, 5.271, 14.513], [2.275, 4.977, 15.433], [7.122, 2.312, 14.276], [1.16, 3.948, 14.08], [6.769, 4.268, 15.75], [7.417, 8.451, 15.367], [0.423, 7.508, 15.216], [8.93, 3.569, 14.0], [3.47, 2.764, 19.105], [3.749, 7.799, 14.411], [10.435, 1.673, 14.898], [4.595, 0.55, 15.209], [9.704, 5.645, 12.313], [0.426, 9.092, 15.869], [6.143, 4.11, 13.207], [4.515, 6.205, 14.694]]}, "run_times": ["melt and quench of 2 cells with the learned potential PET-MAD, 64 runs (166 atoms): 2,081 to 5,269 s each on 4 vCPUs (AMD EPYC, Intel Xeon).", "r²SCAN relaxation, 128 runs (166 atoms): 111 to 739 s each on 16 vCPUs (AMD EPYC, Intel Xeon).", "HSE06 single point, 4 runs (166 atoms): 415 to 2,049 s each on 16 vCPUs (AMD EPYC, Intel Xeon)."]}